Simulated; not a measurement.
{"subject": "A step of wet etching: the Si–N bond of Si(OH)F₂–NHSiH₃, attacked in water by H₂PO₄⁻, with 3 further water molecules", "context": "The cluster is a free molecule that stands for one site of silicon nitride, with no lattice to hold it. The etchant is met in hot phosphoric acid. Clusters and etchants are crossed systematically, so this needn't be a workable etch, and one step's rate isn't a film's etch rate.", "cluster_smiles": "O[Si:1](F)(F)[NH:2][SiH3]", "etchant_smiles": "[O-:3]P(O)(O)=O", "numbered_atoms": "1 is the centre, 2 leaves it, and 3 or an atom like it attacks. Protons on N, O, S and halogens are free to move, so the names are of the starting forms.", "total_charge": -1, "method": {"search": "A learned potential (OrbMol-v2), with a correction for the solvent that we fitted to DFT, searched at random for the complexes, intermediates and saddles, with protons passing directly or by way of the other molecules. It kept only paths on which the named etchant breaks the named bond, though a water may bind the centre too, and which leave the cluster's other bonds whole. So an attack by another of the molecules, on another bond or on a capping group may be faster. Most of that search ran on a quicker network that we taught to copy the potential, which then refined the lowest. All structures are closed shells, so no path by way of radicals, or of the solid's own electrons and holes, was searched.", "structures_and_vibrations": "B3LYP-D4 in PySCF, in a C-PCM continuum of water with SMD's radii (but at least 2 Å for metals), then converged the lowest candidates, followed each saddle downhill to both its ends by relaxations in short steps, and gave the vibrations, by differences of its forces. Its basis is def2-SVP on H to F, and def2-TZVP on heavier atoms without the main groups' f functions, with diffuse functions on N, chalcogens and halogens. Every structure, vibration and energy here is from DFT or beyond. ", "energies": "Final energies are single points by PySCF, in the def2-TZVPD basis with density fitting, in SMD's continuum of water at 25 °C, with SMD18's radii for Br and I and at least 2 Å for each metal. Elements past Kr have def2's scalar-relativistic core potentials, and there is no other relativity, no spin–orbit coupling and no counterpoise correction. The second continuum is C-PCM, with 1.2 times the van der Waals radii (1.32 Å for H, and at least 2.4 Å for metals) and no surface tensions. The values in a vacuum are on the same structures. There most ions with two or more negative charges don't bind their last electrons, which only the basis holds in. CCSD(T) is a composite estimate of its basis limit in a vacuum, with ωB97M-V's solvation energy added: Hartree–Fock in quadruple zeta, MP2's correlation extrapolated from triple and quadruple zeta (both by PySCF), and Psi4's DLPNO-CCSD(T) less its local MP2 in triple zeta, with its normal cut-offs, but for a tight one on pairs and looser ones on triples. The bases are jun-cc-pV(n+d)Z for H, B to F and Al to Cl, cc-pwCVnZ for the d block, and aug-cc-pwCVnZ less its highest diffuse shell for the heavier p block, with core potentials from Cu on. The d block's outer cores and the heavier p block's d shells are correlated, and other cores are frozen. On 14 small reactions of ours, the local approximation was 0.014 eV (0.6% of their mean size) from canonical CCSD(T) on average, and at most 0.04 eV (3%), and bound every complex a little too weakly.", "charges_and_bond_orders": "Charges, Wiberg's bond orders (both in intrinsic atomic orbitals) and frontier levels are ωB97M-V's in SMD. Atoms are numbered by their lines in that point's own structure, and angles are in degrees.", "free_energies": "A free energy adds to each method's energy the zero-point and thermal terms of a rigid rotor and harmonic oscillator, with Grimme's free-rotor entropy for soft modes, at 1 mol/L. Each state is the lowest arrangement that was found for it, with no symmetry number or entropy of conformers, so values are for one bond. Changes of conformer and of hydrogen bonds, the moves of protons away from an intermediate's centre or within the reactants' and products' complexes, and a metal's uptake of water are all taken to be fast.", "barriers_and_rates": "The barrier is the largest rise in free energy along the path, from the separate reactants, their complex, or any intermediate that is reached before that rise's top. B3LYP-D4, with estimated thermal terms, judges which minima off the path are so reached. But where such a minimum seemed deep enough to raise the barrier, and its way in lay within about 30 kJ/mol of that top, ωB97M-V at 25 °C settles it for all methods. Every method's barrier is along the path that is lowest by ωB97M-V, which needn't be its own lowest. Rates are Eyring's, with no tunnelling or recrossing. The continuum is that of pure water at 25 °C at every temperature, which is a rough stand-in for a hot or concentrated bath, and its own entropy is counted in the energy. Bringing molecules together costs a gas's entropy here, so a barrier from the separate reactants probably grows too fast with temperature, by roughly 15 kJ/mol in 100 K, and these rates give no reliable activation energy."}, "known_errors": "These calculations missed their check against measurements, in every method. On 31 measured rates of molecules in water, ωB97M-V's barriers are 13 kJ/mol (17%) off on average, which is over a hundredfold in rate. It orders 49 of 53 clearly different pairs of molecules' rates rightly, but its differences are about as far off as the measured ones are large. Against 19 etch rates of Si, Ge and their compounds, each taken as one site's barrier, it's 27 kJ/mol (30%) off, and orders only 16 of 21 clear pairs rightly, so it doesn't predict selectivities. Its 22 activation energies are 30 kJ/mol (51%) too low on average. No molecule tested an oxidation, fluoride's attack on Si, or any bond of Si or Ge but Si–O, and nothing tested HfO₂, ZrO₂, a low-k film or any III–V compound but AlN. For Si–N bonds, ωB97M-V's barriers are 38 kJ/mol (40%) too low on average against six etch rates of silicon nitride, and they wrongly make it faster than silica in dilute HF. In our own tests, three new searches in place of the one, with an earlier and less thorough way of following them up, moved 102 barriers by 4 kJ/mol (6%) on average, 13 of them by over 10, and by at most 26. Converging and vibrating the structures again in a triple-zeta basis on every atom moved 21 smaller cases' barriers by 1.2 kJ/mol (1.4%) on average, and by at most 4. The forces leave out the grid's response. Adding it, on a finer grid, moved 34 structures' free energies by 0.3 kJ/mol on average (0.4% of a typical barrier), and by at most 3.", "separate_reactants": {"about": "The zero of every level is the cluster alone at 1 mol/L, and the etchant together with its waters at 1 mol/L, each in the continuum.", "cluster": {"centre": "Si2", "centre's_charge": 2.03, "centre's_neighbours": [{"atoms": "Si2–N5", "group": "NH(Si), which leaves", "length_ang": 1.676, "bond_order": 0.83, "charge": -1.22, "hydrogen_bonds_accepted": 0}, {"atoms": "Si2–O1", "group": "OH", "length_ang": 1.615, "bond_order": 0.79, "charge": -0.91, "hydrogen_bonds_accepted": 0, "angle_from_the_leaving_atom": 109}, {"atoms": "Si2–F3", "group": "F", "length_ang": 1.608, "bond_order": 0.63, "charge": -0.58, "hydrogen_bonds_accepted": 0, "angle_from_the_leaving_atom": 114}, {"atoms": "Si2–F4", "group": "F", "length_ang": 1.605, "bond_order": 0.64, "charge": -0.58, "hydrogen_bonds_accepted": 0, "angle_from_the_leaving_atom": 110}], "highest_filled_eV": -10.361, "lowest_empty_eV": 0.695, "imaginary_modes_counted_as_real_per_cm": ["20i"]}, "etchant_with_its_waters": {"molecules": "H₂PO₄⁻ + 3 H₂O", "highest_filled_eV": -10.132}}, "mechanism": "associative: the centre takes a new group, and the bond breaks afterwards", "lowest_path_found": [{"point": "the reactants' complex", "molecules": "Si₂H₅NOF₂ + H₂PO₄⁻ + 3 H₂O", "free_energy_at_25_C_kJ_per_mol": {"ωB97M-V": 3.7, "PBE0-D3(BJ)": -4.0, "r²SCAN-D4": -4.0, "LC-ωPBE-D3(BJ)": 1.6, "ωB97M-V in C-PCM": -2.7}, "energy_without_thermal_terms_by_ωB97M-V_kJ_per_mol": -52.9, "centre": "Si2", "centre's_charge": 2.0, "centre's_neighbours": [{"atoms": "Si2–N5", "group": "NH(Si), which leaves", "length_ang": 1.68, "bond_order": 0.83, "charge": -1.23, "hydrogen_bonds_accepted": 0}, {"atoms": "Si2–O1", "group": "OH", "length_ang": 1.603, "bond_order": 0.84, "charge": -0.94, "hydrogen_bonds_accepted": 0, "angle_from_the_leaving_atom": 115}, {"atoms": "Si2–F3", "group": "F", "length_ang": 1.614, "bond_order": 0.61, "charge": -0.59, "hydrogen_bonds_accepted": 0, "angle_from_the_leaving_atom": 109}, {"atoms": "Si2–F4", "group": "F", "length_ang": 1.612, "bond_order": 0.62, "charge": -0.59, "hydrogen_bonds_accepted": 0, "angle_from_the_leaving_atom": 113}], "imaginary_modes_counted_as_real_per_cm": ["15i"]}, {"point": "saddle 1", "what": "Between the two ends of its descents, Si2–O7 forms.", "unstable_mode_per_cm": "139i", "that_mode_mostly_changes": ["Si2–O7"], "free_energy_at_25_C_kJ_per_mol": {"ωB97M-V": 10.5, "PBE0-D3(BJ)": 12.9, "r²SCAN-D4": 9.0, "LC-ωPBE-D3(BJ)": 11.9, "ωB97M-V in C-PCM": 8.0}, "energy_without_thermal_terms_by_ωB97M-V_kJ_per_mol": -59.2, "centre": "Si2", "centre's_charge": 1.95, "centre's_neighbours": [{"atoms": "Si2–N5", "group": "NH(Si), which leaves", "length_ang": 1.702, "bond_order": 0.8, "charge": -1.2, "hydrogen_bonds_accepted": 0}, {"atoms": "Si2–O1", "group": "OH", "length_ang": 1.628, "bond_order": 0.79, "charge": -0.93, "hydrogen_bonds_accepted": 0, "angle_from_the_leaving_atom": 124}, {"atoms": "Si2–F3", "group": "F", "length_ang": 1.65, "bond_order": 0.56, "charge": -0.62, "hydrogen_bonds_accepted": 0, "angle_from_the_leaving_atom": 98}, {"atoms": "Si2–F4", "group": "F", "length_ang": 1.622, "bond_order": 0.6, "charge": -0.59, "hydrogen_bonds_accepted": 0, "angle_from_the_leaving_atom": 118}, {"atoms": "Si2–O7", "group": "O(P)", "length_ang": 2.296, "bond_order": 0.2, "charge": -1.0, "hydrogen_bonds_accepted": 1, "angle_from_the_leaving_atom": 80}]}, {"point": "intermediate 1", "what": "an adduct", "molecules": "Si₂H₇PNO₅F₂⁻ + 3 H₂O", "free_energy_at_25_C_kJ_per_mol": {"ωB97M-V": -0.3, "PBE0-D3(BJ)": 3.4, "r²SCAN-D4": -3.0, "LC-ωPBE-D3(BJ)": 0.5, "ωB97M-V in C-PCM": -5.3}, "energy_without_thermal_terms_by_ωB97M-V_kJ_per_mol": -70.3, "centre": "Si2", "centre's_charge": 1.9, "centre's_neighbours": [{"atoms": "Si2–N5", "group": "NH(Si), which leaves", "length_ang": 1.72, "bond_order": 0.78, "charge": -1.19, "hydrogen_bonds_accepted": 0}, {"atoms": "Si2–O1", "group": "OH", "length_ang": 1.688, "bond_order": 0.68, "charge": -0.88, "hydrogen_bonds_accepted": 1, "angle_from_the_leaving_atom": 126}, {"atoms": "Si2–F3", "group": "F", "length_ang": 1.707, "bond_order": 0.48, "charge": -0.64, "hydrogen_bonds_accepted": 0, "angle_from_the_leaving_atom": 90}, {"atoms": "Si2–F4", "group": "F", "length_ang": 1.742, "bond_order": 0.46, "charge": -0.62, "hydrogen_bonds_accepted": 1, "angle_from_the_leaving_atom": 91}, {"atoms": "Si2–O11", "group": "O(P)", "length_ang": 1.702, "bond_order": 0.59, "charge": -0.98, "hydrogen_bonds_accepted": 0, "angle_from_the_leaving_atom": 121}]}, {"point": "saddle 2", "what": "Between the two ends of its descents, H27 moves from O14 to N5.", "unstable_mode_per_cm": "996i", "that_mode_mostly_changes": ["N5–H27", "O14–H27"], "free_energy_at_25_C_kJ_per_mol": {"ωB97M-V": 21.6, "PBE0-D3(BJ)": 16.1, "r²SCAN-D4": 7.0, "LC-ωPBE-D3(BJ)": 15.6, "ωB97M-V in C-PCM": 21.4}, "energy_without_thermal_terms_by_ωB97M-V_kJ_per_mol": -45.3, "centre": "Si2", "centre's_charge": 1.92, "centre's_neighbours": [{"atoms": "Si2–N5", "group": "NH(Si), which leaves", "length_ang": 1.802, "bond_order": 0.61, "charge": -1.08, "hydrogen_bonds_accepted": 1}, {"atoms": "Si2–O1", "group": "OH", "length_ang": 1.657, "bond_order": 0.75, "charge": -0.9, "hydrogen_bonds_accepted": 0, "angle_from_the_leaving_atom": 123}, {"atoms": "Si2–F3", "group": "F", "length_ang": 1.721, "bond_order": 0.48, "charge": -0.63, "hydrogen_bonds_accepted": 1, "angle_from_the_leaving_atom": 89}, {"atoms": "Si2–F4", "group": "F", "length_ang": 1.722, "bond_order": 0.47, "charge": -0.62, "hydrogen_bonds_accepted": 1, "angle_from_the_leaving_atom": 89}, {"atoms": "Si2–O11", "group": "O(P)", "length_ang": 1.678, "bond_order": 0.65, "charge": -0.98, "hydrogen_bonds_accepted": 0, "angle_from_the_leaving_atom": 116}], "other_changing_bonds": [{"atoms": "N5–H27", "length_ang": 1.311, "bond_order": 0.41}, {"atoms": "O14–H27", "length_ang": 1.216, "bond_order": 0.42}]}, {"point": "intermediate 2", "what": "an adduct", "molecules": "Si₂H₇PNO₅F₂⁻ + 3 H₂O", "free_energy_at_25_C_kJ_per_mol": {"ωB97M-V": -5.1, "PBE0-D3(BJ)": -4.3, "r²SCAN-D4": -8.0, "LC-ωPBE-D3(BJ)": -9.4, "ωB97M-V in C-PCM": -0.7}, "energy_without_thermal_terms_by_ωB97M-V_kJ_per_mol": -75.3, "centre": "Si2", "centre's_charge": 1.95, "centre's_neighbours": [{"atoms": "Si2–N5", "group": "NH₂(Si), which leaves", "length_ang": 1.956, "bond_order": 0.43, "charge": -0.95, "hydrogen_bonds_accepted": 0}, {"atoms": "Si2–O1", "group": "OH", "length_ang": 1.657, "bond_order": 0.73, "charge": -0.91, "hydrogen_bonds_accepted": 0, "angle_from_the_leaving_atom": 87}, {"atoms": "Si2–F3", "group": "F", "length_ang": 1.682, "bond_order": 0.54, "charge": -0.63, "hydrogen_bonds_accepted": 0, "angle_from_the_leaving_atom": 177}, {"atoms": "Si2–F4", "group": "F", "length_ang": 1.64, "bond_order": 0.59, "charge": -0.6, "hydrogen_bonds_accepted": 0, "angle_from_the_leaving_atom": 87}, {"atoms": "Si2–O7", "group": "O(P)", "length_ang": 1.652, "bond_order": 0.66, "charge": -1.0, "hydrogen_bonds_accepted": 0, "angle_from_the_leaving_atom": 87}]}, {"point": "saddle 3", "what": "Between the two ends of its descents, Si2–N5 breaks.", "unstable_mode_per_cm": "145i", "that_mode_mostly_changes": ["Si2–N5"], "free_energy_at_25_C_kJ_per_mol": {"ωB97M-V": 9.5, "PBE0-D3(BJ)": 12.1, "r²SCAN-D4": 4.7, "LC-ωPBE-D3(BJ)": 11.9, "ωB97M-V in C-PCM": 12.3}, "energy_without_thermal_terms_by_ωB97M-V_kJ_per_mol": -60.0, "centre": "Si2", "centre's_charge": 2.0, "centre's_neighbours": [{"atoms": "Si2–N5", "group": "NH₂(Si), which leaves", "length_ang": 2.497, "bond_order": 0.18, "charge": -0.98, "hydrogen_bonds_accepted": 0}, {"atoms": "Si2–O1", "group": "OH", "length_ang": 1.608, "bond_order": 0.83, "charge": -0.92, "hydrogen_bonds_accepted": 0, "angle_from_the_leaving_atom": 84}, {"atoms": "Si2–F3", "group": "F", "length_ang": 1.61, "bond_order": 0.62, "charge": -0.58, "hydrogen_bonds_accepted": 0, "angle_from_the_leaving_atom": 79}, {"atoms": "Si2–F4", "group": "F", "length_ang": 1.637, "bond_order": 0.58, "charge": -0.61, "hydrogen_bonds_accepted": 0, "angle_from_the_leaving_atom": 175}, {"atoms": "Si2–O7", "group": "O(P)", "length_ang": 1.626, "bond_order": 0.7, "charge": -0.99, "hydrogen_bonds_accepted": 0, "angle_from_the_leaving_atom": 81}]}, {"point": "the products' complex", "molecules": "SiH₃PO₆F₂²⁻ + SiH₆N⁺ + 2 H₂O", "free_energy_at_25_C_kJ_per_mol": {"ωB97M-V": -25.2, "PBE0-D3(BJ)": -23.2, "r²SCAN-D4": -31.5, "LC-ωPBE-D3(BJ)": -27.1, "ωB97M-V in C-PCM": -21.8}, "energy_without_thermal_terms_by_ωB97M-V_kJ_per_mol": -98.2, "centre": "Si2", "centre's_charge": 1.95, "centre's_neighbours": [{"atoms": "Si2–N5", "group": "NH₃(Si), which leaves", "length_ang": 5.106, "bond_order": 0, "charge": -0.81, "hydrogen_bonds_accepted": 0}, {"atoms": "Si2–O1", "group": "OH", "length_ang": 1.669, "bond_order": 0.72, "charge": -0.92, "hydrogen_bonds_accepted": 0}, {"atoms": "Si2–F3", "group": "F", "length_ang": 1.736, "bond_order": 0.46, "charge": -0.63, "hydrogen_bonds_accepted": 1}, {"atoms": "Si2–F4", "group": "F", "length_ang": 1.704, "bond_order": 0.5, "charge": -0.66, "hydrogen_bonds_accepted": 0}, {"atoms": "Si2–O9", "group": "O(P)", "length_ang": 1.685, "bond_order": 0.62, "charge": -0.99, "hydrogen_bonds_accepted": 0}, {"atoms": "Si2–O14", "group": "OH", "length_ang": 1.682, "bond_order": 0.68, "charge": -0.9, "hydrogen_bonds_accepted": 1}]}], "barrier": {"at_25_C_kJ_per_mol": {"ωB97M-V": 21.9, "PBE0-D3(BJ)": 20.1, "r²SCAN-D4": 13.0, "LC-ωPBE-D3(BJ)": 21.3, "ωB97M-V in C-PCM": 26.7}, "range_over_the_methods_kJ_per_mol": 13.7, "that_range_as_percent_of_ωB97M-V's_barrier": 63, "by_ωB97M-V_it_runs": "from intermediate 1 to saddle 2", "its_parts_by_ωB97M-V_kJ_per_mol": {"energy_in_a_vacuum": 11.5, "the_continuum": 13.5, "zero_point_energy": -6.1, "thermal_enthalpy": -2.9, "minus_T_times_entropy": 5.9}, "the_same_rise_by_the_structures'_B3LYP-D4_kJ_per_mol": 17.1}, "rates": [{"celsius": 25, "barrier_by_ωB97M-V_kJ_per_mol": 21.9, "log10_of_the_rate_per_second_with_1_mol_per_L_of_etchant": {"ωB97M-V": 9.0, "PBE0-D3(BJ)": 9.3, "r²SCAN-D4": 10.5, "LC-ωPBE-D3(BJ)": 9.1, "ωB97M-V in C-PCM": 8.1}, "log10_of_the_dilute_rate_constant_from_the_separate_reactants_by_ωB97M-V_L_per_mol_s": 9.0}, {"celsius": 80, "barrier_by_ωB97M-V_kJ_per_mol": 33.6, "log10_of_the_rate_per_second_with_1_mol_per_L_of_etchant": {"ωB97M-V": 7.9, "PBE0-D3(BJ)": 8.7, "r²SCAN-D4": 9.8, "LC-ωPBE-D3(BJ)": 8.8, "ωB97M-V in C-PCM": 7.9}}, {"celsius": 160, "barrier_by_ωB97M-V_kJ_per_mol": 50.9, "log10_of_the_rate_per_second_with_1_mol_per_L_of_etchant": {"ωB97M-V": 6.8, "PBE0-D3(BJ)": 7.5, "r²SCAN-D4": 8.5, "LC-ωPBE-D3(BJ)": 7.5, "ωB97M-V in C-PCM": 6.8}}], "ways_into_side_wells": [{"from": "the reactants' complex", "to": "an adduct", "point": "saddle 4", "what": "Between the two ends of its descents, Si2–O14 forms.", "unstable_mode_per_cm": "138i", "that_mode_mostly_changes": ["Si2–O14"], "free_energy_at_25_C_kJ_per_mol": {"ωB97M-V": 27.2, "PBE0-D3(BJ)": 26.9, "r²SCAN-D4": 22.0, "LC-ωPBE-D3(BJ)": 29.2, "ωB97M-V in C-PCM": 25.6}, "energy_without_thermal_terms_by_ωB97M-V_kJ_per_mol": -45.3, "centre": "Si2", "centre's_charge": 1.95, "centre's_neighbours": [{"atoms": "Si2–N5", "group": "NH(Si), which leaves", "length_ang": 1.712, "bond_order": 0.77, "charge": -1.19, "hydrogen_bonds_accepted": 1}, {"atoms": "Si2–O1", "group": "OH", "length_ang": 1.63, "bond_order": 0.78, "charge": -0.9, "hydrogen_bonds_accepted": 1, "angle_from_the_leaving_atom": 123}, {"atoms": "Si2–F3", "group": "F", "length_ang": 1.619, "bond_order": 0.62, "charge": -0.58, "hydrogen_bonds_accepted": 0, "angle_from_the_leaving_atom": 118}, {"atoms": "Si2–F4", "group": "F", "length_ang": 1.649, "bond_order": 0.56, "charge": -0.61, "hydrogen_bonds_accepted": 0, "angle_from_the_leaving_atom": 97}, {"atoms": "Si2–O14", "group": "OH₂", "length_ang": 2.255, "bond_order": 0.23, "charge": -0.74, "hydrogen_bonds_accepted": 0, "angle_from_the_leaving_atom": 83}]}, {"from": "an adduct", "to": "an adduct", "point": "saddle 5", "what": "Between the two ends of its descents, H26 moves from O14 to O7.", "unstable_mode_per_cm": "497i", "that_mode_mostly_changes": ["O14–H26", "O7–H26"], "free_energy_at_25_C_kJ_per_mol": {"ωB97M-V": 11.6, "PBE0-D3(BJ)": 8.0, "r²SCAN-D4": 1.2, "LC-ωPBE-D3(BJ)": 5.6, "ωB97M-V in C-PCM": 6.7}, "energy_without_thermal_terms_by_ωB97M-V_kJ_per_mol": -44.3, "centre": "Si2", "centre's_charge": 1.92, "centre's_neighbours": [{"atoms": "Si2–N5", "group": "NH(Si), which leaves", "length_ang": 1.739, "bond_order": 0.73, "charge": -1.18, "hydrogen_bonds_accepted": 1}, {"atoms": "Si2–O1", "group": "OH", "length_ang": 1.689, "bond_order": 0.66, "charge": -0.86, "hydrogen_bonds_accepted": 1, "angle_from_the_leaving_atom": 123}, {"atoms": "Si2–F3", "group": "F", "length_ang": 1.647, "bond_order": 0.59, "charge": -0.6, "hydrogen_bonds_accepted": 0, "angle_from_the_leaving_atom": 122}, {"atoms": "Si2–F4", "group": "F", "length_ang": 1.721, "bond_order": 0.48, "charge": -0.64, "hydrogen_bonds_accepted": 0, "angle_from_the_leaving_atom": 90}, {"atoms": "Si2–O14", "group": "OH", "length_ang": 1.779, "bond_order": 0.52, "charge": -0.82, "hydrogen_bonds_accepted": 1, "angle_from_the_leaving_atom": 91}], "other_changing_bonds": [{"atoms": "O7–H26", "length_ang": 1.154, "bond_order": 0.47}, {"atoms": "O14–H26", "length_ang": 1.263, "bond_order": 0.36}]}, {"from": "an adduct", "to": "an adduct", "point": "saddle 6", "what": "Between the two ends of its descents, H22 moves from O12 to N5.", "unstable_mode_per_cm": "963i", "that_mode_mostly_changes": ["N5–H22", "O12–H22"], "free_energy_at_25_C_kJ_per_mol": {"ωB97M-V": 26.4, "PBE0-D3(BJ)": 20.1, "r²SCAN-D4": 14.2, "LC-ωPBE-D3(BJ)": 18.6, "ωB97M-V in C-PCM": 30.3}, "energy_without_thermal_terms_by_ωB97M-V_kJ_per_mol": -31.5, "centre": "Si2", "centre's_charge": 1.93, "centre's_neighbours": [{"atoms": "Si2–N5", "group": "NH(Si), which leaves", "length_ang": 1.801, "bond_order": 0.6, "charge": -1.08, "hydrogen_bonds_accepted": 1}, {"atoms": "Si2–O1", "group": "OH", "length_ang": 1.662, "bond_order": 0.74, "charge": -0.91, "hydrogen_bonds_accepted": 0, "angle_from_the_leaving_atom": 121}, {"atoms": "Si2–F3", "group": "F", "length_ang": 1.712, "bond_order": 0.5, "charge": -0.65, "hydrogen_bonds_accepted": 0, "angle_from_the_leaving_atom": 90}, {"atoms": "Si2–F4", "group": "F", "length_ang": 1.729, "bond_order": 0.45, "charge": -0.61, "hydrogen_bonds_accepted": 1, "angle_from_the_leaving_atom": 88}, {"atoms": "Si2–O14", "group": "OH", "length_ang": 1.678, "bond_order": 0.69, "charge": -0.86, "hydrogen_bonds_accepted": 1, "angle_from_the_leaving_atom": 117}], "other_changing_bonds": [{"atoms": "N5–H22", "length_ang": 1.302, "bond_order": 0.41}, {"atoms": "O12–H22", "length_ang": 1.217, "bond_order": 0.42}]}, {"from": "intermediate 2", "to": "an adduct", "point": "saddle 7", "what": "Between the two ends of its descents, Si2–O14 forms.", "unstable_mode_per_cm": "87i", "that_mode_mostly_changes": ["Si2–O14"], "free_energy_at_25_C_kJ_per_mol": {"ωB97M-V": 26.3, "PBE0-D3(BJ)": 30.0, "r²SCAN-D4": 26.5, "LC-ωPBE-D3(BJ)": 22.5, "ωB97M-V in C-PCM": 26.9}, "energy_without_thermal_terms_by_ωB97M-V_kJ_per_mol": -40.5, "centre": "Si2", "centre's_charge": 1.94, "centre's_neighbours": [{"atoms": "Si2–N5", "group": "NH₂(Si), which leaves", "length_ang": 1.891, "bond_order": 0.51, "charge": -0.94, "hydrogen_bonds_accepted": 0}, {"atoms": "Si2–O1", "group": "OH", "length_ang": 1.678, "bond_order": 0.7, "charge": -0.87, "hydrogen_bonds_accepted": 1, "angle_from_the_leaving_atom": 148}, {"atoms": "Si2–F3", "group": "F", "length_ang": 1.68, "bond_order": 0.54, "charge": -0.63, "hydrogen_bonds_accepted": 0, "angle_from_the_leaving_atom": 86}, {"atoms": "Si2–F4", "group": "F", "length_ang": 1.637, "bond_order": 0.58, "charge": -0.58, "hydrogen_bonds_accepted": 1, "angle_from_the_leaving_atom": 102}, {"atoms": "Si2–O9", "group": "O(P)", "length_ang": 1.71, "bond_order": 0.58, "charge": -0.99, "hydrogen_bonds_accepted": 0, "angle_from_the_leaving_atom": 85}, {"atoms": "Si2–O14", "group": "OH₂", "length_ang": 2.964, "bond_order": 0.05, "charge": -0.8, "hydrogen_bonds_accepted": 1, "angle_from_the_leaving_atom": 66}]}, {"from": "an adduct", "to": "an adduct", "point": "saddle 8", "what": "Between the two ends of its descents, H26 moves from O1 to O7.", "unstable_mode_per_cm": "607i", "that_mode_mostly_changes": ["O7–H26", "O1–H26"], "free_energy_at_25_C_kJ_per_mol": {"ωB97M-V": -11.5, "PBE0-D3(BJ)": -9.5, "r²SCAN-D4": -18.6, "LC-ωPBE-D3(BJ)": -20.2, "ωB97M-V in C-PCM": -12.4}, "energy_without_thermal_terms_by_ωB97M-V_kJ_per_mol": -82.6, "centre": "Si2", "centre's_charge": 1.89, "centre's_neighbours": [{"atoms": "Si2–N5", "group": "NH₂(Si), which leaves", "length_ang": 1.951, "bond_order": 0.44, "charge": -0.93, "hydrogen_bonds_accepted": 0}, {"atoms": "Si2–O1", "group": "OH₂", "length_ang": 1.826, "bond_order": 0.48, "charge": -0.76, "hydrogen_bonds_accepted": 0, "angle_from_the_leaving_atom": 177}, {"atoms": "Si2–F3", "group": "F", "length_ang": 1.695, "bond_order": 0.52, "charge": -0.64, "hydrogen_bonds_accepted": 0, "angle_from_the_leaving_atom": 89}, {"atoms": "Si2–F4", "group": "F", "length_ang": 1.721, "bond_order": 0.49, "charge": -0.62, "hydrogen_bonds_accepted": 1, "angle_from_the_leaving_atom": 87}, {"atoms": "Si2–O9", "group": "O(P)", "length_ang": 1.764, "bond_order": 0.51, "charge": -0.99, "hydrogen_bonds_accepted": 0, "angle_from_the_leaving_atom": 87}, {"atoms": "Si2–O14", "group": "OH", "length_ang": 1.731, "bond_order": 0.58, "charge": -0.9, "hydrogen_bonds_accepted": 1, "angle_from_the_leaving_atom": 91}], "other_changing_bonds": [{"atoms": "O1–H26", "length_ang": 1.172, "bond_order": 0.45}, {"atoms": "O7–H26", "length_ang": 1.246, "bond_order": 0.38}]}, {"from": "an adduct", "to": "an adduct", "point": "saddle 9", "what": "Between the two ends of its descents, Si2–O9 breaks.", "unstable_mode_per_cm": "41i", "that_mode_mostly_changes": ["Si2–O9"], "free_energy_at_25_C_kJ_per_mol": {"ωB97M-V": 23.7, "PBE0-D3(BJ)": 29.0, "r²SCAN-D4": 20.8, "LC-ωPBE-D3(BJ)": 21.3, "ωB97M-V in C-PCM": 28.4}, "energy_without_thermal_terms_by_ωB97M-V_kJ_per_mol": -47.7, "centre": "Si2", "centre's_charge": 1.93, "centre's_neighbours": [{"atoms": "Si2–N5", "group": "NH₂(Si), which leaves", "length_ang": 1.917, "bond_order": 0.48, "charge": -0.94, "hydrogen_bonds_accepted": 0}, {"atoms": "Si2–O1", "group": "OH", "length_ang": 1.704, "bond_order": 0.64, "charge": -0.88, "hydrogen_bonds_accepted": 1, "angle_from_the_leaving_atom": 86}, {"atoms": "Si2–F3", "group": "F", "length_ang": 1.637, "bond_order": 0.58, "charge": -0.61, "hydrogen_bonds_accepted": 0, "angle_from_the_leaving_atom": 97}, {"atoms": "Si2–F4", "group": "F", "length_ang": 1.68, "bond_order": 0.53, "charge": -0.61, "hydrogen_bonds_accepted": 0, "angle_from_the_leaving_atom": 84}, {"atoms": "Si2–O9", "group": "O(P)", "length_ang": 2.762, "bond_order": 0.08, "charge": -1.05, "hydrogen_bonds_accepted": 2, "angle_from_the_leaving_atom": 70}, {"atoms": "Si2–O14", "group": "OH", "length_ang": 1.694, "bond_order": 0.68, "charge": -0.87, "hydrogen_bonds_accepted": 1, "angle_from_the_leaving_atom": 158}]}], "net_reaction": {"about": "That bond's reaction with the neutral reagent, between separate molecules in the continuum with no explicit water, each at 1 mol/L but for water, which is pure. Against eight measured equilibria, ωB97M-V's net reactions are 28 kJ/mol (109%) too favourable for the four in which HF replaces a borate's OH, and 6 (47%) off on average for the rest.", "smiles": "O=P(O)(O)O + O[Si](F)(F)N[SiH3] >> N[SiH3] + O=P(O)(O)O[Si](O)(F)F", "free_energy_at_25_C_kJ_per_mol": {"ωB97M-V": -10.6, "PBE0-D3(BJ)": -9.2, "r²SCAN-D4": -13.7, "LC-ωPBE-D3(BJ)": -8.5, "CCSD(T)": -12.9, "ωB97M-V in C-PCM": -14.2}, "energy_without_thermal_terms_by_ωB97M-V_kJ_per_mol": -14.5}, "other_saddles_or_held_points": {"about": "These are the structures' own B3LYP-D4 energies, with no thermal terms, above the reactants' complex. None is on the paths above.", "list": [{"between": ["the products' complex", "an adduct"], "is_a_saddle": true, "energy_kJ_per_mol": 12.6, "changing_bonds_ang": ["Si–N 3.00"]}]}, "starts_in_the_search": 10141, "series": ["Si–NHSiH₃, with OH or F on the centre, in which what changes is the number of F groups on the centre", "Si(OH)F₂–NHSiH₃ with each etchant"], "structures_ang": {"the separate cluster": ["O -0.870 -0.679 1.599", "Si -1.295 -0.298 0.088", "F -2.300 0.957 0.136", "F -2.203 -1.433 -0.591", "N 0.084 -0.042 -0.831", "Si 1.683 0.453 -0.330", "H -1.481 -0.571 2.345", "H -0.021 -0.196 -1.838", "H 2.556 -0.709 -0.029", "H 2.287 1.232 -1.436", "H 1.558 1.286 0.887"], "the reactants' complex": ["O 2.079 -2.997 0.375", "Si 2.211 -2.408 -1.111", "F 3.689 -1.816 -1.378", "F 2.211 -3.675 -2.107", "N 1.063 -1.253 -1.524", "Si 1.019 -0.109 -2.826", "O 1.033 -1.570 2.256", "P 0.065 -0.503 1.819", "O 0.925 0.803 1.495", "O -0.824 -0.139 3.091", "O -0.818 -0.834 0.637", "O -2.767 1.586 2.546", "O -2.463 1.105 -0.134", "O -0.218 2.645 -0.035", "H 1.684 -2.439 1.128", "H 0.300 -1.149 -0.830", "H 2.050 -0.501 -3.816", "H -0.320 -0.109 -3.466", "H 1.299 1.276 -2.362", "H 0.480 1.493 0.915", "H -1.553 0.530 2.909", "H -2.798 1.519 1.561", "H -2.500 2.500 2.731", "H -3.102 0.862 -0.820", "H -1.916 0.294 0.064", "H 0.255 2.677 -0.882", "H -1.081 2.210 -0.238"], "saddle 1": ["O -0.248 -0.776 -3.336", "Si 1.095 -0.285 -2.559", "F 2.136 -0.395 -3.834", "F 1.188 1.327 -2.402", "N 1.961 -1.240 -1.447", "Si 1.547 -1.936 0.086", "O -0.221 -0.012 -0.698", "P -1.736 -0.121 -0.563", "O -2.336 1.305 -0.181", "O -2.101 -1.087 0.641", "O -2.430 -0.609 -1.799", "O -1.156 2.244 2.028", "O -1.078 -0.346 2.943", "O 1.138 1.915 0.707", "H -1.114 -0.766 -2.850", "H 2.844 -1.583 -1.827", "H 1.525 -0.988 1.226", "H 0.287 -2.713 0.073", "H 2.651 -2.900 0.360", "H -1.959 1.714 0.651", "H -1.686 -0.843 1.529", "H -0.238 2.287 1.645", "H -1.341 3.105 2.432", "H -1.091 0.628 2.790", "H -0.137 -0.582 2.970", "H 0.699 1.205 0.175", "H 1.802 1.451 1.239"], "intermediate 1": ["O 1.126 -0.172 1.531", "Si 1.053 -0.519 -0.120", "F 1.808 0.978 -0.440", "F 0.265 -2.033 0.228", "N 2.252 -1.335 -1.045", "Si 3.572 -0.622 -1.902", "O -0.786 1.537 -2.856", "P -1.103 1.256 -1.439", "O -0.748 2.500 -0.531", "O -2.639 0.961 -1.243", "O -0.402 0.002 -0.833", "O -2.205 -2.201 1.357", "O -3.071 0.397 1.250", "O -0.729 1.795 2.013", "H 0.823 -0.903 2.090", "H 2.161 -2.346 -1.119", "H 3.145 0.332 -2.957", "H 4.306 -1.733 -2.565", "H 4.533 0.090 -1.019", "H -0.761 2.328 0.460", "H -2.878 0.730 -0.275", "H -2.750 -2.785 0.810", "H -1.330 -2.177 0.911", "H -2.795 -0.552 1.321", "H -2.338 0.900 1.667", "H -0.519 2.434 2.711", "H 0.011 1.137 1.997"], "saddle 2": ["O -2.006 1.543 1.941", "Si -0.844 0.844 0.989", "F -1.360 1.717 -0.401", "F -0.262 -0.015 2.363", "N 0.805 1.541 0.781", "Si 1.935 1.642 2.156", "O -1.434 -2.905 -0.739", "P -0.624 -2.089 0.220", "O -0.998 -2.609 1.697", "O 0.874 -2.084 0.045", "O -1.154 -0.589 0.172", "O -1.375 -1.799 -3.232", "O -0.149 0.624 -2.770", "O 1.789 0.087 -1.034", "H -2.589 2.157 1.472", "H 0.749 2.438 0.287", "H 3.000 2.582 1.730", "H 2.522 0.311 2.403", "H 1.275 2.172 3.368", "H -0.667 -1.995 2.380", "H -1.402 -2.255 -2.351", "H 1.526 -0.829 -0.686", "H -0.828 -2.369 -3.793", "H -0.595 -0.241 -2.954", "H -0.705 1.052 -2.092", "H 1.157 0.260 -1.798", "H 1.360 0.808 -0.154"], "intermediate 2": ["O -1.485 -1.717 -2.185", "Si -1.417 -1.007 -0.689", "F -3.042 -0.573 -0.686", "F -1.639 -1.911 0.661", "N 0.452 -1.582 -0.622", "Si 1.536 -1.048 -1.961", "O -0.852 0.533 -0.487", "P -1.341 2.036 -0.218", "O 0.010 2.844 -0.491", "O -1.735 2.134 1.235", "O -2.338 2.483 -1.239", "O 1.340 -0.415 1.875", "O 2.171 1.885 0.699", "O -1.070 0.180 2.918", "H -2.343 -1.650 -2.632", "H 0.471 -2.608 -0.561", "H 1.601 -2.156 -2.935", "H 2.870 -0.792 -1.373", "H 0.998 0.178 -2.573", "H 0.820 2.485 -0.016", "H -1.343 0.915 2.297", "H 1.907 -0.843 2.533", "H 0.828 -1.250 0.289", "H 1.924 1.033 1.142", "H 2.820 1.641 0.022", "H 0.477 -0.220 2.334", "H -1.620 -0.576 2.662"], "saddle 3": ["O -1.333 -0.821 -2.157", "Si 0.121 -0.158 -2.337", "F 1.348 -1.086 -2.811", "F -0.131 0.568 -3.782", "N 0.660 -1.381 -0.228", "Si 2.368 -1.438 0.179", "O 0.641 1.103 -1.451", "P 0.101 2.419 -0.686", "O -1.285 2.122 -0.178", "O 1.137 2.544 0.518", "O 0.289 3.603 -1.575", "O 0.841 0.754 2.450", "O -2.413 -1.831 0.047", "O -1.733 0.268 1.642", "H -1.678 -1.232 -1.316", "H 0.252 -2.313 -0.334", "H 2.965 -0.100 -0.016", "H 2.611 -1.871 1.579", "H 3.002 -2.419 -0.731", "H -1.617 0.994 0.958", "H -2.422 0.580 2.247", "H 0.890 1.166 3.326", "H 1.036 1.863 1.250", "H -3.373 -1.864 -0.081", "H 0.094 -0.892 0.469", "H -2.259 -1.099 0.696", "H -0.111 0.519 2.324"], "the products' complex": ["O -0.155 -3.472 -2.172", "Si -0.149 -1.823 -1.915", "F 1.393 -1.936 -1.125", "F -1.643 -1.710 -2.728", "N 0.708 0.608 2.492", "Si 0.527 2.385 2.820", "O -1.711 -0.200 1.581", "P -1.858 -0.222 0.081", "O -0.802 -1.265 -0.465", "O -3.311 -0.819 -0.289", "O -1.755 1.080 -0.657", "O 0.744 1.748 -1.546", "O 2.282 0.294 0.228", "O 0.545 -0.714 -2.971", "H 0.626 -3.921 -1.817", "H -0.230 0.202 2.192", "H 0.048 2.970 1.555", "H -0.456 2.516 3.911", "H 1.859 2.890 3.204", "H 2.058 -0.573 -0.169", "H 1.368 0.429 1.684", "H -0.163 1.613 -1.173", "H 0.820 1.001 -2.176", "H -0.063 -0.441 -3.674", "H 1.801 0.929 -0.358", "H 1.046 0.071 3.300", "H -3.528 -1.637 0.188"], "saddle 4": ["O -0.378 1.335 -0.943", "Si 0.283 1.849 0.456", "F -0.365 3.206 1.054", "F 1.621 2.555 -0.201", "N 1.103 0.816 1.548", "Si 2.802 0.904 1.953", "O -2.492 -0.200 -0.707", "P -2.508 -1.689 -1.023", "O -1.738 -1.921 -2.411", "O -1.646 -2.465 0.077", "O -3.841 -2.349 -1.118", "O 0.914 -1.795 0.105", "O 0.669 -0.694 -2.450", "O -1.542 0.965 1.442", "H 0.461 0.189 -2.066", "H 0.513 0.392 2.264", "H 3.634 0.560 0.777", "H 3.208 2.246 2.440", "H 3.031 -0.089 3.030", "H -1.203 0.767 -0.925", "H -0.678 -2.189 0.130", "H 1.025 -1.524 -0.831", "H 1.006 -0.956 0.604", "H -0.853 -1.467 -2.480", "H 1.181 -0.538 -3.257", "H -2.060 0.441 0.767", "H -2.145 1.652 1.765"], "saddle 5": ["O -0.011 0.851 -1.369", "Si 0.711 1.289 0.093", "F 0.587 2.886 0.475", "F 2.189 1.628 -0.722", "N 1.546 0.151 1.108", "Si 3.272 0.095 1.340", "O -1.823 -1.222 0.845", "P -2.298 -1.767 -0.523", "O -2.199 -0.577 -1.572", "O -1.253 -2.874 -0.972", "O -3.665 -2.343 -0.555", "O 1.247 -2.351 -0.385", "O -2.967 2.397 0.062", "O -0.820 0.974 0.941", "H 0.574 0.869 -2.141", "H 1.008 -0.187 1.907", "H 3.969 -0.461 0.156", "H 3.872 1.416 1.660", "H 3.515 -0.811 2.492", "H -1.353 -0.031 -1.528", "H -0.289 -2.657 -0.762", "H 1.779 -2.225 -1.187", "H 1.317 -1.496 0.103", "H -3.270 1.822 -0.660", "H -2.748 3.236 -0.373", "H -1.328 -0.181 0.900", "H -1.562 1.569 0.667"], "saddle 6": ["O -3.546 -0.688 -0.132", "Si -2.088 -0.045 0.339", "F -2.566 0.062 1.979", "F -1.550 -0.163 -1.301", "N -0.720 -1.122 0.799", "Si -0.132 -2.377 -0.323", "O 0.190 1.166 -2.864", "P 1.032 2.223 -1.984", "O 1.891 1.468 -0.995", "O -0.087 3.057 -1.193", "O 1.719 3.147 -2.933", "O 1.218 0.425 1.245", "O 3.202 -1.217 2.011", "O -1.771 1.602 0.279", "H -4.182 -0.792 0.591", "H -0.880 -1.514 1.733", "H 0.608 -3.356 0.507", "H 0.787 -1.760 -1.300", "H -1.254 -3.056 -1.007", "H 3.385 -1.854 1.301", "H 1.476 0.859 0.357", "H 0.283 -0.324 1.028", "H 1.988 -0.140 1.528", "H -1.948 2.068 1.110", "H 4.053 -0.779 2.172", "H -0.412 0.607 -2.321", "H -0.696 2.503 -0.626"], "saddle 7": ["O -0.625 2.054 -0.579", "Si 0.235 1.224 0.599", "F 1.295 2.516 0.775", "F -0.489 1.424 2.053", "N 1.717 0.134 1.038", "Si 1.401 -1.579 1.561", "O -2.704 0.456 -0.865", "P -1.824 -0.847 -0.515", "O -0.510 -0.248 0.149", "O -1.439 -1.567 -1.780", "O -2.580 -1.653 0.502", "O -2.608 -0.429 2.954", "O 0.333 -0.420 -3.408", "O 2.077 0.699 -1.663", "H -0.416 2.994 -0.678", "H 2.244 0.132 0.143", "H 0.275 -1.591 2.508", "H 2.647 -1.987 2.251", "H 1.192 -2.412 0.367", "H -0.336 -0.870 -2.818", "H 2.328 0.624 1.703", "H -2.632 -0.903 2.086", "H -1.913 0.237 2.824", "H 1.461 0.299 -2.331", "H 2.267 1.591 -1.987", "H -2.120 1.251 -0.951", "H 0.726 -1.130 -3.937"], "saddle 8": ["O -0.894 2.221 -0.281", "Si 0.464 1.180 0.355", "F 1.395 2.553 0.705", "F -0.218 1.289 1.932", "N 1.864 0.065 1.132", "Si 1.715 -1.729 0.943", "O -2.438 0.580 -1.116", "P -1.811 -0.721 -0.568", "O -0.449 -0.304 0.078", "O -1.450 -1.673 -1.788", "O -2.668 -1.502 0.377", "O -2.021 -0.601 2.943", "O 0.421 -0.533 -3.224", "O 1.171 1.033 -1.218", "H -1.308 2.773 0.402", "H 2.757 0.374 0.729", "H 0.596 -2.213 1.767", "H 2.986 -2.281 1.476", "H 1.607 -2.063 -0.486", "H 0.059 0.029 -3.925", "H 1.939 0.298 2.130", "H -2.310 -0.990 2.087", "H -1.368 0.070 2.666", "H 1.720 1.791 -1.462", "H 0.729 0.097 -2.511", "H -1.723 1.526 -0.732", "H -0.765 -1.268 -2.411"], "saddle 9": ["O 0.282 1.827 -0.494", "Si 1.196 0.755 0.466", "F 2.344 1.749 1.076", "F 1.575 -0.608 1.373", "N -0.130 1.053 1.818", "Si 0.263 0.675 3.546", "O -2.230 1.051 -0.996", "P -2.159 -0.552 -0.878", "O -0.990 -0.878 0.033", "O -1.837 -1.074 -2.355", "O -3.515 -1.056 -0.512", "O 0.581 -0.447 -3.208", "O 0.512 -3.066 -0.586", "O 1.917 0.073 -0.907", "H 0.636 1.934 -1.390", "H -0.511 2.002 1.721", "H 0.034 -0.766 3.749", "H -0.676 1.476 4.361", "H 1.655 1.073 3.817", "H -0.033 -2.268 -0.370", "H -0.883 0.417 1.496", "H 0.580 0.367 -3.735", "H 1.091 -0.226 -2.387", "H 2.460 -0.709 -0.732", "H 0.094 -3.435 -1.377", "H -1.334 1.457 -0.839", "H -0.921 -0.825 -2.690"]}, "run_times": ["search by a learned potential (OrbMol-v2) plus a model of solvation (27 atoms): 802 s on 32 vCPUs (AMD EPYC).", "convergence of saddles, with the descents to their ends, by B3LYP-D4 in C-PCM water, in PySCF, 10 runs (27 atoms): 344 to 1,880 s each on 16 vCPUs (AMD EPYC, Intel Xeon).", "relaxation of the lowest candidates by B3LYP-D4 in C-PCM water, in PySCF, 4 runs (27 atoms): 448 to 1,143 s each on 16 vCPUs (AMD EPYC, Intel Xeon).", "vibrations by B3LYP-D4 in C-PCM water, in PySCF, 13 runs (27 atoms): 509 to 947 s each on 32 vCPUs (AMD EPYC, Intel Xeon).", "def2-TZVPD single points in PySCF, in four functionals in SMD water, and in ωB97M-V also in C-PCM and a vacuum, 14 runs (27 atoms): 597 to 905 s each on 8 vCPUs (AMD EPYC, Intel Xeon).", "search by a learned potential (OrbMol-v2) plus a model of solvation, 4 runs (11 to 16 atoms): 67 to 438 s each on 16 vCPUs (AMD EPYC, Intel Xeon).", "relaxation of the lowest candidates by B3LYP-D4 in C-PCM water, in PySCF, 5 runs (7 to 16 atoms): 19 to 233 s each on 4 vCPUs (AMD EPYC).", "vibrations by B3LYP-D4 in C-PCM water, in PySCF, 3 runs (7 to 11 atoms): 32 to 187 s each on 4 vCPUs (AMD EPYC).", "vibrations by B3LYP-D4 in C-PCM water, in PySCF, 2 runs (12 to 16 atoms): 139 to 207 s each on 16 vCPUs (AMD EPYC).", "search by a learned potential (OrbMol-v2) plus a model of solvation, 2 runs (7 to 8 atoms): 22 to 161 s each on 4 vCPUs (AMD EPYC).", "def2-TZVPD single points in PySCF, in four functionals in SMD water, and in ωB97M-V also in C-PCM and a vacuum, 5 runs (7 to 16 atoms): 45 to 262 s each on 4 vCPUs (AMD EPYC)."]}